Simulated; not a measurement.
{"formula": "Ca2AlSbO6", "space_group": "P2_1/c", "property": "infrared spectrum", "method": {"name": "r²SCAN, from the harmonic vibrations at Γ and the Born charges", "program": "dft", "known_error": "In our tests of r²SCAN on 200 measured infrared and Raman lines of 41 crystals, half of the frequencies were within 1.6% and nine in ten within 7%, soft ones worst, but no intensity was compared with a measurement."}, "notes": ["By symmetry, the optical modes are 12Ag + 12Bg, seen in Raman spectra alone; and 17Au + 16Bu, seen in infrared spectra alone.", "Only a few kinds of bond are examined in naming a mode's motion, so it may also stretch others.", "The lines are at their harmonic, transverse frequencies. Stability away from Γ wasn't calculated. Intensities are areas, averaged over directions and for a mole of the formula as it's written. A relative one has the largest as 100, and is null where symmetry forbids the line. Brackets give the direction of the field that is absorbed. Only the main shares of the kinetic energy are given.", "The values leave out spin–orbit coupling.", "The remaining notes are on the crystal's structure and ground state.", "The gap in r²SCAN is typically 20 to 30% too narrow, by our tests."], "caution": "Some of these results are doubtful; see the notes after them.", "values": {"infrared_active_lines": 33, "strongest_line_cm-1": 373, "its_intensity_km_per_mol": 753, "total_intensity_km_per_mol": 7913, "highest_polar_longitudinal_frequency_cm-1": 787, "lines": [{"frequency_cm-1": 132, "symmetry": "Au (∥ b)", "relative_intensity": 2, "raman_active": false, "kinetic_energy": "Sb 46%, Ca 31%, O 22%"}, {"frequency_cm-1": 142, "symmetry": "Bu (⊥ b)", "relative_intensity": 5, "raman_active": false, "kinetic_energy": "Sb 52%, Ca 31%, O 17%"}, {"frequency_cm-1": 160, "symmetry": "Ag", "relative_intensity": null, "raman_active": true, "kinetic_energy": "O 65%, Ca 35%"}, {"frequency_cm-1": 172, "symmetry": "Ag", "relative_intensity": null, "raman_active": true, "kinetic_energy": "Ca 71%, O 29%"}, {"frequency_cm-1": 173, "symmetry": "Au (∥ b)", "relative_intensity": 2, "raman_active": false, "kinetic_energy": "Ca 82%"}, {"frequency_cm-1": 189, "symmetry": "Bg", "relative_intensity": null, "raman_active": true, "kinetic_energy": "Ca 90%"}, {"frequency_cm-1": 191, "symmetry": "Bu (⊥ b)", "relative_intensity": 27, "raman_active": false, "kinetic_energy": "Ca 52%, O 31%"}, {"frequency_cm-1": 196, "symmetry": "Bg", "relative_intensity": null, "raman_active": true, "kinetic_energy": "O 96%"}, {"frequency_cm-1": 197, "symmetry": "Bg", "relative_intensity": null, "raman_active": true, "kinetic_energy": "O 95%"}, {"frequency_cm-1": 200, "symmetry": "Au (∥ b)", "relative_intensity": 22, "raman_active": false, "kinetic_energy": "Ca 55%, O 21%"}, {"frequency_cm-1": 209, "symmetry": "Bu (⊥ b)", "relative_intensity": 48, "raman_active": false, "kinetic_energy": "Ca 60%, Sb 23%"}, {"frequency_cm-1": 211, "symmetry": "Au (∥ b)", "relative_intensity": 3, "raman_active": false, "kinetic_energy": "Sb 83%"}, {"frequency_cm-1": 212, "symmetry": "Ag", "relative_intensity": null, "raman_active": true, "kinetic_energy": "Ca 91%"}, {"frequency_cm-1": 229, "symmetry": "Bu (⊥ b)", "relative_intensity": 42, "raman_active": false, "kinetic_energy": "Ca 58%, O 24%"}, {"frequency_cm-1": 234, "symmetry": "Au (∥ b)", "relative_intensity": 34, "raman_active": false, "kinetic_energy": "Ca 65%, O 18%"}, {"frequency_cm-1": 234, "symmetry": "Bg", "relative_intensity": null, "raman_active": true, "kinetic_energy": "Ca 94%"}, {"frequency_cm-1": 251, "symmetry": "Bg", "relative_intensity": null, "raman_active": true, "kinetic_energy": "Ca 81%, O 19%"}, {"frequency_cm-1": 261, "symmetry": "Ag", "relative_intensity": null, "raman_active": true, "kinetic_energy": "Ca 80%, O 20%"}, {"frequency_cm-1": 286, "symmetry": "Au (∥ b)", "relative_intensity": 2, "raman_active": false, "kinetic_energy": "O 77%"}, {"frequency_cm-1": 286, "symmetry": "Ag", "relative_intensity": null, "raman_active": true, "kinetic_energy": "O 91%"}, {"frequency_cm-1": 290, "symmetry": "Au (∥ b)", "relative_intensity": 0, "raman_active": false, "kinetic_energy": "O 77%, Al 21%"}, {"frequency_cm-1": 304, "symmetry": "Bu (⊥ b)", "relative_intensity": 35, "raman_active": false, "kinetic_energy": "O 75%"}, {"frequency_cm-1": 308, "symmetry": "Au (∥ b)", "relative_intensity": 55, "raman_active": false, "kinetic_energy": "O 58%, Al 23%, Sb 17%"}, {"frequency_cm-1": 310, "symmetry": "Bu (⊥ b)", "relative_intensity": 11, "raman_active": false, "kinetic_energy": "O 61%, Ca 18%, Sb 17%"}, {"frequency_cm-1": 321, "symmetry": "Bu (⊥ b)", "relative_intensity": 56, "raman_active": false, "kinetic_energy": "O 52%, Sb 30%"}, {"frequency_cm-1": 336, "symmetry": "Ag", "relative_intensity": null, "raman_active": true, "kinetic_energy": "O 93%"}, {"frequency_cm-1": 343, "symmetry": "Ag", "relative_intensity": null, "raman_active": true, "kinetic_energy": "O 93%"}, {"frequency_cm-1": 355, "symmetry": "Au (∥ b)", "relative_intensity": 77, "raman_active": false, "kinetic_energy": "O 62%, Sb 20%, Al 18%"}, {"frequency_cm-1": 364, "symmetry": "Bg", "relative_intensity": null, "raman_active": true, "kinetic_energy": "O 85%"}, {"frequency_cm-1": 369, "symmetry": "Au (∥ b)", "relative_intensity": 2, "raman_active": false, "kinetic_energy": "O 55%, Al 19%, Ca 19%"}, {"frequency_cm-1": 369, "symmetry": "Bu (⊥ b)", "relative_intensity": 75, "raman_active": false, "kinetic_energy": "O 62%, Al 22%"}, {"frequency_cm-1": 373, "symmetry": "Bu (⊥ b)", "relative_intensity": 100, "raman_active": false, "kinetic_energy": "O 69%"}, {"frequency_cm-1": 380, "symmetry": "Au (∥ b)", "relative_intensity": 26, "raman_active": false, "kinetic_energy": "O 70%, Al 25%"}, {"frequency_cm-1": 390, "symmetry": "Bg", "relative_intensity": null, "raman_active": true, "kinetic_energy": "O 93%"}, {"frequency_cm-1": 409, "symmetry": "Bu (⊥ b)", "relative_intensity": 10, "raman_active": false, "kinetic_energy": "O 82%"}, {"frequency_cm-1": 418, "symmetry": "Au (∥ b)", "relative_intensity": 36, "raman_active": false, "kinetic_energy": "Al 80%", "motion": "stretches Al–O"}, {"frequency_cm-1": 420, "symmetry": "Bu (⊥ b)", "relative_intensity": 69, "raman_active": false, "kinetic_energy": "Al 69%, O 19%", "motion": "stretches Al–O"}, {"frequency_cm-1": 427, "symmetry": "Bu (⊥ b)", "relative_intensity": 66, "raman_active": false, "kinetic_energy": "Al 67%, O 21%", "motion": "stretches Al–O"}, {"frequency_cm-1": 453, "symmetry": "Bg", "relative_intensity": null, "raman_active": true, "kinetic_energy": "O 99%"}, {"frequency_cm-1": 466, "symmetry": "Ag", "relative_intensity": null, "raman_active": true, "kinetic_energy": "O 100%"}, {"frequency_cm-1": 472, "symmetry": "Ag", "relative_intensity": null, "raman_active": true, "kinetic_energy": "O 100%"}, {"frequency_cm-1": 482, "symmetry": "Bu (⊥ b)", "relative_intensity": 3, "raman_active": false, "kinetic_energy": "Al 46%, O 33%"}, {"frequency_cm-1": 492, "symmetry": "Au (∥ b)", "relative_intensity": 0, "raman_active": false, "kinetic_energy": "O 45%, Al 39%"}, {"frequency_cm-1": 492, "symmetry": "Bg", "relative_intensity": null, "raman_active": true, "kinetic_energy": "O 99%"}, {"frequency_cm-1": 546, "symmetry": "Ag", "relative_intensity": null, "raman_active": true, "kinetic_energy": "O 100%", "motion": "stretches Sb–O"}, {"frequency_cm-1": 549, "symmetry": "Bg", "relative_intensity": null, "raman_active": true, "kinetic_energy": "O 100%", "motion": "stretches Sb–O"}, {"frequency_cm-1": 550, "symmetry": "Ag", "relative_intensity": null, "raman_active": true, "kinetic_energy": "O 100%", "motion": "stretches Sb–O"}, {"frequency_cm-1": 555, "symmetry": "Au (∥ b)", "relative_intensity": 4, "raman_active": false, "kinetic_energy": "O 62%, Al 32%", "motion": "stretches Al–O"}, {"frequency_cm-1": 657, "symmetry": "Bu (⊥ b)", "relative_intensity": 1, "raman_active": false, "kinetic_energy": "O 93%", "motion": "stretches Sb–O"}, {"frequency_cm-1": 661, "symmetry": "Au (∥ b)", "relative_intensity": 79, "raman_active": false, "kinetic_energy": "O 94%", "motion": "stretches Sb–O and Al–O"}, {"frequency_cm-1": 669, "symmetry": "Au (∥ b)", "relative_intensity": 0, "raman_active": false, "kinetic_energy": "O 91%", "motion": "stretches Sb–O"}, {"frequency_cm-1": 673, "symmetry": "Au (∥ b)", "relative_intensity": 7, "raman_active": false, "kinetic_energy": "O 94%", "motion": "stretches Sb–O"}, {"frequency_cm-1": 677, "symmetry": "Bu (⊥ b)", "relative_intensity": 83, "raman_active": false, "kinetic_energy": "O 94%", "motion": "stretches Sb–O and Al–O"}, {"frequency_cm-1": 683, "symmetry": "Bu (⊥ b)", "relative_intensity": 68, "raman_active": false, "kinetic_energy": "O 95%", "motion": "stretches Sb–O and Al–O"}, {"frequency_cm-1": 731, "symmetry": "Bg", "relative_intensity": null, "raman_active": true, "kinetic_energy": "O 98%", "motion": "stretches Sb–O and Al–O"}, {"frequency_cm-1": 764, "symmetry": "Bg", "relative_intensity": null, "raman_active": true, "kinetic_energy": "O 99%", "motion": "stretches Sb–O and Al–O"}, {"frequency_cm-1": 782, "symmetry": "Ag", "relative_intensity": null, "raman_active": true, "kinetic_energy": "O 100%", "motion": "stretches Sb–O and Al–O"}]}, "structure": {"cell": {"a": 5.354, "b": 5.417, "c": 9.285, "beta": 125.07}, "sites": [["Ca", "4e", 0.2407, 0.0394, 0.7493], ["Al", "2a", 0, 0, 0], ["Sb", "2d", 0.5, 0, 0.5], ["O", "4e", 0.1662, 0.2148, 0.4601], ["O", "4e", 0.2464, 0.7075, 0.4603], ["O", "4e", 0.322, 0.0185, 0.2457]], "relaxed_in": "r²SCAN", "starting_structure": "a calculated one from the Alexandria database"}, "ground_state": {"method": "r²SCAN", "program": "dft", "energy_above_hull_meV_per_atom": 0, "magnetic_order": "none"}, "notes_on_the_results": {"notes": ["The second strongest line, at 677 cm⁻¹, is 83% as strong as the strongest, so a small error could make them change places.", "The Born charges, as means over directions and each element's atoms, are 2.45 for Ca, 3.47 for Al, 4.44 for Sb and −2.14 for O. A line's dipole needn't follow from the mean Born charges, since their principal values run from −2.81 to −1.72 for O."]}, "run_times": {"this_property": ["r²SCAN DFPT Γ-point phonons, permittivity and Born charges with their ground state (20 atoms, 36 k-points, further k-points of its own for the field's response): 45 s on 16 vCPUs (AMD EPYC)."]}}